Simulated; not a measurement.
{"reaction": "Mo(OiPr)6 → MoH(OiPr)5 + Me2CO", "what": "β-Hydride elimination from OiPr in hexaisopropoxomolybdenum, in the gas", "ligands": {"OiPr": "isopropoxo"}, "about": "Each species is calculated as one uncharged molecule in vacuum, in its lowest form found, whatever its form in a real solid, liquid or vapour. Molecules are chosen to fill series, and some have never been made.", "series": ["β-Hydride elimination from X in MoX6, in the gas"], "method": {"program": "The DFT code, in Gaussian basis sets, with all electrons and scalar relativity (X2C).", "structures": "Shapes, conformers and spins were searched with the learned potential OrbMol-v2. The lowest few of each spin were then relaxed in PBE0-D3(BJ), which also gave the harmonic vibrations. That used x2c-TZVPPall on C and H, and the energies' basis on other atoms.", "energies": "Single points on those structures, each with a search for lower electronic states, in x2c-TZVPPall (quadruple zeta from K on) with added diffuse functions, and with no counterpoise correction. Open shells are unrestricted, and so is a singlet where that lowers it. Each species has the spin that is lowest in ωB97M-V, which is the main method. ωB97M(2) is a double hybrid.", "thermal_terms": "An ideal gas at 1 bar, of rigid rotors with PBE0-D3(BJ)'s unscaled harmonic vibrations. The entropy of modes under about 100 cm⁻¹ is damped by Grimme's formula. Only one conformer counts, so entropies and free energies of floppy molecules are rough. All the methods share these terms, and the spin–orbit shift.", "charges_and_bond_orders": "Intrinsic charges and spin populations come from the DFT code's own form of intrinsic atomic orbitals, and bond orders are Wiberg–Mayer indices in similar orbitals.", "spin_orbit_coupling": "Its shift is that of self-consistent two-component PBE0, in a triple-zeta basis with spin–orbit core potentials on heavy atoms. A light degenerate radical has its first-order lowering instead, and a free F, Cl or Br atom has its hydride's shift plus that lowering (an atom's from the DFT code's built-in PBE atom)."}, "check_against_measurements": "This kind of step is unchecked, as the check had no such case. On 16 measured enthalpies of reductive elimination (of H2, CH4, SiH4 or a halogen, mostly from groups 13 and 14), ωB97M-V is off by a mean of 11 kJ/mol (3.7%), and passes the marks that were set beforehand.", "check_of_the_search": "Of 139 random reactions that were searched again, with 2.5 times the effort and other random starts, 0 of 263 species and 2 of 32 saddles came out over 4 kJ/mol lower. The largest fall in a barrier was 41 kJ/mol (13%). The reaction enthalpies moved by a mean of 0.1 kJ/mol (0.04%). That leaves out 1 whose repeat hadn't ended.", "products_less_reactants": {"enthalpy_at_298_K_kJ_per_mol": {"ωB97M-V": 129.4, "PBE0-D3(BJ)": 128.6, "r²SCAN-D4": 142.1, "ωB97M(2)": 137.8}, "agreement": "The 4 values agree on its sign. They span 14 kJ/mol, or 10% of ωB97M-V's.", "its_parts_kJ_per_mol": {"ωB97M-V electronic energy": 143.4, "spin–orbit shift": 0.0, "PBE0-D3(BJ) zero-point energy": -15.3, "heating to 298 K": 1.3}, "PBE0-D3(BJ)_entropy_at_298_K_J_per_mol_K": 200, "ωB97M-V_Gibbs_energy_at_1_bar_kJ_per_mol": {"298 K": 70, "500 K": 29, "700 K": -12}, "D3(BJ)_dispersion's_part_of_PBE0's_value_kJ_per_mol": 26.6}, "barrier": {"path": "One step, in the reactant's spin, in which a hydrogen moves from the ligand's β carbon to the centre, through a four-membered ring. No other mechanism was searched, and one may be faster.", "search": "It's the lowest found in 48 tries with the learned potential OrbMol-v2, refined in PBE0-D3(BJ). Only the potential's own saddle, which lies close by, was followed downhill to both sides.", "check_against_measurements": "This reaction counts as unchecked, as the check had too few cases like it. A check on 9 measured activation energies (of β-hydride elimination from alkyls of B, Al and Ga, and of the decay of SiH4, Si2H6 and GeH4) missed its marks, as only 5 gave a saddle in PBE0. With ωB97M-V added for such saddles, 9 of the same cases give one, and ωB97M-V is off by a mean of 10 kJ/mol (6.3%), and most on Si2H6, whose saddle lies under its products. Its changes between like molecules are 83% off, and too few are clear for a verdict.", "from_the_separate_reactants_to_the_saddle_without_tunnelling": {"enthalpy_at_298_K_kJ_per_mol": {"ωB97M-V": 167.7, "PBE0-D3(BJ)": 180.3, "r²SCAN-D4": 180.3, "ωB97M(2)": 177.7}, "agreement": "The 4 values agree on its sign. They span 13 kJ/mol, or 7% of ωB97M-V's.", "its_parts_kJ_per_mol": {"ωB97M-V electronic energy": 180.8, "spin–orbit shift": -0.1, "PBE0-D3(BJ) zero-point energy": -11.4, "heating to 298 K": -1.6}, "PBE0-D3(BJ)_entropy_at_298_K_J_per_mol_K": -15, "ωB97M-V_Gibbs_energy_at_1_bar_kJ_per_mol": {"298 K": 172, "500 K": 174, "700 K": 175}, "D3(BJ)_dispersion's_part_of_PBE0's_value_kJ_per_mol": -10.6}, "saddle_in_PBE0-D3(BJ)": {"imaginary_wavenumber_cm⁻¹": 196, "breaking": [{"bond": "C–H", "length_Å": 1.811, "order": 0.15}, {"bond": "Mo–O", "length_Å": 2.479, "order": 0.22}], "forming": [{"bond": "Mo–H", "length_Å": 1.708, "order": 0.64}], "moving_hydrogen's_intrinsic_charge_e": -0.1, "centre's_intrinsic_charge_e": 1.74, "atoms_Å": "Mo 0.000 0.000 0.000; C -0.259 -1.911 -3.207; C 0.590 -2.285 -2.006; C 0.736 -3.787 -1.862; O 0.013 -1.778 -0.832; H -0.393 -0.830 -3.260; H 0.204 -2.259 -4.133; H -1.247 -2.369 -3.122; H 1.593 -1.846 -2.142; H 1.196 -4.221 -2.752; H 1.352 -4.034 -0.997; H -0.246 -4.246 -1.725; C 3.243 0.912 -1.552; C 1.859 1.494 -1.605; C 1.300 1.772 -2.973; O 1.348 1.993 -0.594; H 3.503 0.667 -0.528; H 3.931 1.679 -1.924; H 3.345 0.040 -2.199; H 0.955 -0.064 -1.414; H 1.640 1.045 -3.710; H 0.215 1.799 -2.931; H 1.666 2.760 -3.271; C -2.539 -2.453 2.261; C -2.045 -2.105 0.871; C -3.170 -1.958 -0.131; O -1.333 -0.892 0.974; H -3.227 -1.688 2.628; H -1.702 -2.524 2.957; H -3.061 -3.411 2.249; H -1.362 -2.879 0.515; H -3.731 -2.891 -0.213; H -3.857 -1.167 0.178; H -2.764 -1.707 -1.111; C -1.507 2.861 2.700; C -1.013 1.445 2.475; C -0.075 0.983 3.575; O -0.348 1.394 1.242; H -2.179 3.168 1.897; H -2.047 2.931 3.647; H -0.665 3.556 2.726; H -1.870 0.761 2.438; H -0.577 1.023 4.544; H 0.810 1.621 3.610; H 0.248 -0.042 3.392; C 1.676 -2.645 1.838; C 2.405 -1.597 1.018; C 3.720 -1.207 1.663; O 1.600 -0.449 0.886; H 0.738 -2.918 1.359; H 1.465 -2.257 2.837; H 2.291 -3.542 1.941; H 2.594 -2.002 0.015; H 3.537 -0.785 2.653; H 4.253 -0.462 1.071; H 4.364 -2.081 1.772; C -3.289 1.304 -2.158; C -2.252 1.620 -1.099; C -1.818 3.072 -1.142; O -1.135 0.773 -1.310; H -4.176 1.925 -2.017; H -2.883 1.503 -3.152; H -3.589 0.257 -2.112; H -2.671 1.402 -0.108; H -1.006 3.246 -0.439; H -1.474 3.336 -2.145; H -2.659 3.721 -0.890"}}, "repeat_with_ωB97M-V's_structures": {"reaction": {"enthalpy_at_298_K_kJ_per_mol": {"ωB97M-V": 127.0, "PBE0-D3(BJ)": 132.9, "r²SCAN-D4": 142.0, "ωB97M(2)": 135.8}, "change_from_the_first_kJ_per_mol": {"ωB97M-V electronic energy": -2.8, "zero-point energy": 0.4}}}, "rates": {"method": "Transition-state theory for this one path, with no tunnelling or recrossing. It's capped where the step or its reverse would outrun the collisions of hard spheres 5 Å across. It's the forward rate alone, in the high-pressure limit, so a small molecule at a reactor's pressure can be far slower, and a surface far faster. The rates aren't checked against measurements, and an error of 10 kJ/mol changes one 8-fold at 300 °C. The methods share their entropies, whose error can be tenfold too, and isn't in the spread.", "200 °C": {"log10_of_the_rate_per_s": {"ωB97M-V": -6.1, "PBE0-D3(BJ)": -7.5, "r²SCAN-D4": -7.5, "ωB97M(2)": -7.3}, "spread_across_methods_in_powers_of_ten": 1.4, "in_ωB97M-V": {"set_by": "the saddle", "ΔH_kJ_per_mol": 167, "log10_of_the_prefactor_of_exp(−ΔH/RT)_per_s": 12.3}}, "300 °C": {"log10_of_the_rate_per_s": {"ωB97M-V": -2.8, "PBE0-D3(BJ)": -3.9, "r²SCAN-D4": -3.9, "ωB97M(2)": -3.7}, "spread_across_methods_in_powers_of_ten": 1.1, "in_ωB97M-V": {"set_by": "the saddle", "ΔH_kJ_per_mol": 167, "log10_of_the_prefactor_of_exp(−ΔH/RT)_per_s": 12.4}}, "400 °C": {"log10_of_the_rate_per_s": {"ωB97M-V": -0.4, "PBE0-D3(BJ)": -1.4, "r²SCAN-D4": -1.4, "ωB97M(2)": -1.2}, "spread_across_methods_in_powers_of_ten": 1.0, "in_ωB97M-V": {"set_by": "the saddle", "ΔH_kJ_per_mol": 167, "log10_of_the_prefactor_of_exp(−ΔH/RT)_per_s": 12.5}}}, "species": [{"species": "Mo(OiPr)6", "name": "hexaisopropoxomolybdenum", "formula": "C18H42MoO6", "spin": "singlet", "starts_relaxed": {"by the learned potential": 60, "by DFT, until clearly higher": 2}, "in_PBE0-D3(BJ)": {"bonds_to_the_centre": [{"ligand": "OiPr", "count": 1, "distances_Å": {"Mo–O": 1.913}, "bond_order": 0.8, "relaxed_force_constant_N_per_m": 261, "ligand's_intrinsic_charge_e": -0.36}, {"ligand": "OiPr", "count": 2, "distances_Å": {"Mo–O": 1.903}, "bond_order": 0.81, "relaxed_force_constant_N_per_m": 277, "ligand's_intrinsic_charge_e": -0.34}, {"ligand": "OiPr", "count": 1, "distances_Å": {"Mo–O": 1.868}, "bond_order": 0.91, "relaxed_force_constant_N_per_m": 332, "ligand's_intrinsic_charge_e": -0.27}, {"ligand": "OiPr", "count": 2, "distances_Å": {"Mo–O": 1.885}, "bond_order": 0.87, "relaxed_force_constant_N_per_m": 291, "ligand's_intrinsic_charge_e": -0.31}], "angles_degrees": {"O–Mo–O": [83, 84, 87, 89, 92, 93, 96, 97, 168, 169, 174]}, "centre's_charge_e": {"intrinsic": 1.9, "Bader": 2.94}, "dipole_moment_D": 0.74, "highest_filled_level_eV": -7.25, "orbital_gap_eV": 4.97, "zero_point_energy_kJ_per_mol": 1549.1, "entropy_at_298_K_J_per_mol_K": 875, "strongest_harmonic_infrared_bands_[cm⁻¹,km/mol]": [[608, 534], [1011, 476], [1149, 346], [1158, 392], [1191, 414]], "atoms_Å": "Mo 0.000 0.000 0.000; C -0.381 -3.506 -2.335; C -0.314 -1.993 -2.286; C 0.545 -1.430 -3.403; O 0.209 -1.587 -1.047; H -1.027 -3.894 -1.547; H -0.778 -3.841 -3.296; H 0.616 -3.932 -2.206; H -1.327 -1.581 -2.381; H 0.136 -1.702 -4.378; H 0.597 -0.343 -3.336; H 1.561 -1.827 -3.332; C 2.783 2.431 0.010; C 2.475 1.447 -1.103; C 2.811 2.003 -2.472; O 1.114 1.108 -1.073; H 2.531 2.001 0.979; H 2.199 3.344 -0.125; H 3.844 2.693 0.004; H 3.060 0.534 -0.939; H 3.873 2.247 -2.540; H 2.573 1.277 -3.251; H 2.235 2.913 -2.661; C -1.870 -2.781 2.465; C -1.804 -2.256 1.045; C -3.169 -2.196 0.385; O -1.239 -0.976 1.055; H -2.517 -2.145 3.074; H -0.876 -2.790 2.914; H -2.268 -3.797 2.482; H -1.151 -2.906 0.449; H -3.611 -3.192 0.329; H -3.837 -1.550 0.958; H -3.087 -1.790 -0.624; C -1.677 2.785 2.529; C -0.886 1.492 2.527; C 0.172 1.446 3.613; O -0.264 1.334 1.282; H -2.416 2.781 1.727; H -2.197 2.910 3.480; H -1.012 3.639 2.383; H -1.569 0.641 2.653; H -0.292 1.512 4.599; H 0.869 2.279 3.501; H 0.734 0.514 3.551; C 2.039 -2.908 1.331; C 2.519 -1.614 0.699; C 3.830 -1.146 1.301; O 1.544 -0.622 0.884; H 1.110 -3.232 0.865; H 1.868 -2.763 2.400; H 2.787 -3.694 1.204; H 2.640 -1.778 -0.379; H 3.714 -0.984 2.374; H 4.159 -0.210 0.849; H 4.609 -1.896 1.147; C -1.855 2.854 -1.572; C -1.454 1.537 -2.208; C -2.452 1.067 -3.247; O -1.331 0.565 -1.200; H -1.917 3.638 -2.329; H -2.831 2.761 -1.089; H -1.122 3.148 -0.821; H -0.467 1.659 -2.669; H -2.127 0.133 -3.706; H -3.430 0.906 -2.789; H -2.559 1.815 -4.035"}}, {"species": "MoH(OiPr)5", "name": "hydridopentaisopropoxomolybdenum", "formula": "C15H36MoO5", "spin": "singlet", "starts_relaxed": {"by the learned potential": 88, "by DFT, until clearly higher": 2}, "in_PBE0-D3(BJ)": {"bonds_to_the_centre": [{"ligand": "H", "count": 1, "distances_Å": {"Mo–H": 1.72}, "bond_order": 0.74, "relaxed_force_constant_N_per_m": 156, "ligand's_intrinsic_charge_e": -0.23}, {"ligand": "OiPr", "count": 2, "distances_Å": {"Mo–O": 1.884}, "bond_order": 0.88, "relaxed_force_constant_N_per_m": 293, "ligand's_intrinsic_charge_e": -0.3}, {"ligand": "OiPr", "count": 2, "distances_Å": {"Mo–O": 1.87}, "bond_order": 0.93, "relaxed_force_constant_N_per_m": 290, "ligand's_intrinsic_charge_e": -0.27}, {"ligand": "OiPr", "count": 1, "distances_Å": {"Mo–O": 1.929}, "bond_order": 0.82, "relaxed_force_constant_N_per_m": 236, "ligand's_intrinsic_charge_e": -0.35}], "angles_degrees": {"H–Mo–O": [76, 80, 86, 92, 157], "O–Mo–O": [82, 83, 88, 90, 94, 96, 103, 111, 163, 165]}, "centre's_charge_e": {"intrinsic": 1.71, "Bader": 2.71}, "dipole_moment_D": 1.2, "highest_filled_level_eV": -7.1, "orbital_gap_eV": 5.11, "zero_point_energy_kJ_per_mol": 1314.3, "entropy_at_298_K_J_per_mol_K": 780, "strongest_harmonic_infrared_bands_[cm⁻¹,km/mol]": [[1008, 387], [1017, 554], [1148, 300], [1155, 329], [1192, 279]], "atoms_Å": "Mo 0.000 0.000 0.000; H 0.835 1.492 0.185; C -0.634 0.082 -3.784; C -0.421 1.225 -2.813; C -1.228 2.457 -3.165; O -0.782 0.795 -1.519; H -0.353 0.381 -4.796; H -1.684 -0.218 -3.789; H -0.029 -0.777 -3.492; H 0.643 1.484 -2.802; H -2.294 2.219 -3.184; H -0.942 2.837 -4.148; H -1.063 3.244 -2.428; C 0.318 0.750 3.771; C 1.392 0.379 2.767; C 2.449 -0.531 3.358; O 0.802 -0.269 1.668; H -0.438 1.381 3.307; H -0.171 -0.151 4.148; H 0.758 1.287 4.614; H 1.864 1.299 2.395; H 2.951 -0.040 4.194; H 1.990 -1.452 3.721; H 3.197 -0.790 2.608; C -0.221 -3.855 -1.608; C 0.600 -2.946 -0.716; C 1.125 -3.647 0.522; O -0.194 -1.847 -0.336; H -1.078 -4.253 -1.060; H -0.591 -3.307 -2.475; H 0.386 -4.692 -1.958; H 1.446 -2.536 -1.284; H 0.297 -4.044 1.113; H 1.779 -4.474 0.241; H 1.687 -2.949 1.143; C -3.826 1.048 1.254; C -2.564 1.602 0.624; C -2.182 2.962 1.172; O -1.518 0.685 0.852; H -3.703 0.955 2.335; H -4.669 1.712 1.056; H -4.056 0.064 0.846; H -2.694 1.677 -0.463; H -1.248 3.299 0.721; H -2.050 2.918 2.255; H -2.963 3.692 0.950; C 3.257 0.127 -2.713; C 2.720 0.554 -1.360; C 3.769 0.427 -0.271; O 1.606 -0.241 -1.041; H 2.487 0.210 -3.480; H 3.586 -0.914 -2.673; H 4.107 0.747 -3.005; H 2.401 1.606 -1.409; H 4.070 -0.618 -0.162; H 4.653 1.020 -0.516; H 3.373 0.775 0.682"}}, {"species": "Me2CO", "name": "acetone", "formula": "C3H6O", "smiles": "CC(C)=O", "spin": "singlet"}], "run_times": ["search over shapes, conformers and spins, with the learned potential OrbMol-v2, 3 runs (10 to 67 atoms): 17 to 2,381 s each on 4 vCPUs (AMD EPYC, Intel Xeon).", "PBE0-D3(BJ) relaxations and vibrations, in the DFT code (67 atoms): 132 s on one H200.", "single points in four functionals, with PBE0's charges and bond orders, in the DFT code (67 atoms): 55 s on one H200.", "PBE0-D3(BJ) relaxations and vibrations, in the DFT code (57 atoms): 1,612 s on 32 vCPUs (AMD EPYC).", "single points in four functionals, with PBE0's charges and bond orders, in the DFT code, 2 runs (57 atoms): 432 to 693 s each on 32 vCPUs (AMD EPYC).", "PBE0-D3(BJ) relaxations and vibrations, in the DFT code (10 atoms): 15 s on 4 vCPUs (AMD EPYC).", "single points in four functionals, with PBE0's charges and bond orders, in the DFT code, 2 runs (10 atoms): 29 to 32 s each on 4 vCPUs (AMD EPYC).", "PBE0 single points without and with spin–orbit coupling, in the DFT code, 2 runs (67 atoms): 59 to 75 s each on 32 vCPUs (AMD EPYC).", "PBE0 single points without and with spin–orbit coupling, in the DFT code (57 atoms): 72 s on 16 vCPUs (AMD EPYC).", "PBE0 single points without and with spin–orbit coupling, in the DFT code (10 atoms): 5 s on 4 vCPUs (AMD EPYC).", "search for the saddle point, with the learned potential OrbMol-v2 (67 atoms): 4,060 s on 4 vCPUs (AMD EPYC).", "PBE0-D3(BJ) saddle search and vibrations, in the DFT code (67 atoms): 66 s on one H200.", "single points in four functionals, with PBE0's charges and bond orders, in the DFT code, 2 runs (67 atoms): 53 to 57 s each on one H100.", "ωB97M-V relaxation and vibrations, in the DFT code, 2 runs (57 to 67 atoms): 2,573 to 2,612 s each on 32 vCPUs (Intel Xeon).", "ωB97M-V relaxation and vibrations, in the DFT code (10 atoms): 89 s on 4 vCPUs (AMD EPYC)."]}